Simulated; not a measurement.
{"material": "amorphous TiO₂", "defect": "N in place of O", "method": "These results are calculated by density functional theory, in the hybrid HSE06 unless a key names another functional. The film is modelled by 6 periodic cells, with no surface, which were chosen from 8 for a low energy and a wide gap. First the learned potential PET-MAD-S 1.6 quenched them from the melt at about 50 K/ps, with springs to keep hot anions from pairing. r²SCAN then aged each by keeping whichever of over 100 local disturbances lowered it, and r²SCAN+rVV10 relaxed it to zero stress. Plain r²SCAN then relaxed its atoms once more. Each site is a random O atom of a cell. The film only relaxes about the defect, and isn't melted or annealed with it, so an impurity that was there during growth may be bonded otherwise. Our plane-wave PAW DFT code relaxed each charge at fixed volume and spin, first in r²SCAN (500 eV) from distorted starts and from the neighbouring charges' structures, and then in HSE06 (450 eV) from the best of those, at Γ. Spin–orbit coupling and zero-point motion are left out. Charged cells have Kumagai and Oba's correction, and vertical levels that of Gake et al., both in our own code, with the film's dielectric constants from perturbation theory in r²SCAN, at Γ in one to three of its cells.", "known_error": "In our tests, mostly on vacancies, H and main-group guests in oxides and nitrides, a site's thermodynamic level in HSE06 moved by 0.05 eV in VASP at the same structures (root mean square), by 0.2 in a cell four times as large, and by 0.2 with 60% more starts, which moved a mean of six sites by 0.1. Most hardly moved, and a few by 1 eV or more. Those starts moved HSE06's vertical levels by 0.4 eV, and formation energies in both HSE06 and r²SCAN by 0.2, apart from two sites in Si₃N₄. Where we compared them, HSE06's gaps of such cells lay from about 1.5 eV under measured ones (SiO₂ and AlN) to about 1 over (Nb₂O₅), so whether a level near an edge is in a real film's gap isn't settled.", "check_against_measurements": "In HSE06, eleven vertical levels in amorphous oxides were 0.9 eV from measured absorption, photoemission and detrapping energies (root mean square), which misses our bar of 0.6, though an absorption also has the attraction that these leave out. The error in a change was 1.2 eV, against 2.1 for predicting none. HSE06's thermodynamic levels in two silicate glasses failed against redox potentials in melts: under 80% of pairs were in order, and changes were worse than predicting none. A melt compensates each charge and these cells don't, and the errors follow the defect's charge, by about 1 eV for each unit.", "definitions": "A level is the Fermi level at which two relaxed charges are equal in energy, whatever barrier lies between them. A vertical level keeps the atoms of its first charge, and has no attraction between electron and hole. Each method's edges are its own highest filled and lowest empty levels of the same cell with nothing added. They can be tail states, and they and the film's own traps can lie on the miscoordinated atoms that a fast quench leaves. U is the level at which a charge gains an electron less that at which it loses one. It is given only at sites where every carrier is on or beside the defect, so its mean needn't be the difference of the mean levels. A carrier counts as spread if under about half of it lies in a sphere of 15 atoms' volume. So small a cell can't hold a shallow, hydrogen-like state. A state with no unpaired electron is spin-restricted. Each method has its own state of each charge, which is the lowest that it found, except that one with a spread carrier has to be 0.7 eV lower to count, and one with a carrier trapped elsewhere 0.5 eV. Charges that weren't tried can be lower, as the film itself can trap further carriers. A bond is any contact within 0.45 Å of the covalent radii's sum that no third atom bridges at over 80°. Formation energies have the Fermi level at the method's own valence edge, and exchange atoms with N₂ molecules and O₂ molecules. They leave out what the glass itself gained, where undoing the defect shows a gain. An atom's spin or share is that in its Voronoi cell.", "charges_tried": ["+1", "0", "−1"], "site": "5 of 6", "place_angstrom": [1.73, 1.91, 5.9], "bonds_of_the_O_that_was_there_in_r2scan": "Ti at 1.89, Ti at 1.95, Ti at 1.96 Å", "the_host_cells_atoms_by_number_of_bonds_in_r2scan": {"O": {"2": 16, "3": 49, "4": 7}, "Ti": {"5": 12, "6": 21, "7": 3}}, "structure_before_relaxing_made_from_the_r2scan_host": {"lattice_angstrom": [[10.598, 0.088, -0.123], [0.089, 10.547, -0.091], [-0.128, -0.089, 11.126]], "positions_angstrom": {"O1": [3.13, 9.48, 5.54], "O2": [3.75, 8.34, 9.42], "O3": [0.63, 1.91, 8.08], "O4": [7.34, 2.26, 3.4], "O5": [7.53, 2.37, 9.15], "O6": [6.27, 10.16, 5.37], "O7": [8.81, 9.53, 0.02], "O8": [8.12, 7.13, 4.63], "O9": [8.92, 0.26, 5.01], "O10": [9.63, 1.46, 10.42], "O11": [5.44, 4.07, 9.72], "O12": [1.95, 5.38, 2.14], "O13": [6.67, 7.08, 6.96], "O14": [5.39, 8.2, 3.67], "O15": [3.64, 4.04, 0.66], "O16": [0.79, 0.66, 3.8], "O17": [9.02, 5.43, 6.49], "O18": [6.1, 1.52, 6.97], "O19": [10.34, 7.64, 5.94], "O20": [7.91, 5.31, 10.35], "O21": [2.17, 3.1, 3.22], "O22": [5.11, 6.12, 11.08], "O23": [2.23, 6.89, 5.01], "O24": [5.13, 3.42, 3.04], "O25": [3.52, 4.98, 4.67], "O26": [7.21, 5.79, 2.03], "O27": [8.35, 9.03, 6.47], "O28": [0.64, 10.0, 6.58], "O29": [6.01, 10.56, 2.42], "O30": [3.5, 0.93, 7.66], "O31": [9.66, 4.08, 8.82], "O32": [0.9, 4.98, 6.38], "O33": [2.56, 6.31, 10.87], "O34": [4.18, 6.16, 2.51], "O35": [1.37, 2.35, 0.89], "O36": [4.38, 1.67, 1.07], "O37": [5.25, 1.43, 9.38], "O38": [9.12, 7.21, 8.45], "O39": [0.69, 5.95, 9.11], "O40": [3.6, 5.98, 8.48], "O41": [7.16, 1.04, 0.64], "O42": [3.0, 0.09, 2.86], "O43": [9.89, 7.13, 0.0], "O44": [0.43, 8.78, 4.14], "O45": [6.05, 5.76, 4.3], "O46": [0.76, 10.27, 1.14], "O47": [2.78, 3.23, 9.5], "O48": [1.81, 7.35, 7.38], "O49": [5.58, 9.85, 10.35], "O50": [8.08, 4.43, 4.51], "O51": [7.53, 10.13, 8.44], "O52": [6.28, 7.63, 9.26], "O53": [3.29, 3.84, 7.0], "O54": [4.33, 6.8, 6.23], "O55": [10.52, 4.6, 0.42], "O56": [8.95, 1.49, 7.19], "O57": [2.75, 0.55, 10.2], "O58": [6.61, 8.27, 1.22], "O59": [4.0, 8.55, 0.94], "O60": [9.91, 2.73, 2.27], "O61": [2.97, 8.24, 3.13], "O62": [1.12, 8.0, 1.58], "O63": [0.93, 8.61, 9.83], "O64": [8.27, 8.79, 3.0], "O65": [6.5, 4.29, 7.0], "O66": [9.08, 0.44, 2.24], "O67": [4.9, 9.3, 7.54], "O68": [9.97, 2.68, 5.0], "O69": [6.81, 3.5, 1.24], "O70": [4.1, 1.34, 4.84], "O71": [-0.13, 4.94, 3.57], "Ti72": [7.53, 0.26, 6.55], "Ti73": [-0.62, 4.42, 5.19], "Ti74": [2.81, 5.58, 6.51], "Ti75": [0.62, 4.04, 2.14], "Ti76": [2.39, 1.54, 4.17], "Ti77": [2.83, 2.16, 11.14], "Ti78": [10.36, 1.41, 0.96], "Ti79": [6.63, 4.93, 0.08], "Ti80": [4.56, 0.14, 6.1], "Ti81": [7.0, 7.32, 3.13], "Ti82": [5.91, 1.85, 1.92], "Ti83": [4.88, 7.5, 7.9], "Ti84": [9.0, 1.65, 3.63], "Ti85": [9.2, 8.66, 4.8], "Ti86": [9.77, 5.48, 10.18], "Ti87": [9.52, 2.36, 8.8], "Ti88": [4.16, 10.36, 9.14], "Ti89": [2.43, 2.4, 7.66], "Ti90": [1.58, 8.54, 5.8], "Ti91": [3.72, 4.79, 10.17], "Ti92": [6.8, 0.66, 9.95], "Ti93": [6.84, 4.29, 3.14], "Ti94": [7.78, 9.87, 1.47], "Ti95": [1.46, 9.57, 2.8], "Ti96": [2.67, 6.98, 1.54], "Ti97": [10.57, 8.75, 0.02], "Ti98": [10.46, 6.39, 7.28], "Ti99": [7.19, 5.58, 5.88], "Ti100": [4.5, 9.42, 2.48], "Ti101": [0.01, 1.09, 6.36], "Ti102": [2.07, 7.3, 9.3], "Ti103": [7.72, 8.19, 8.07], "Ti104": [3.97, 6.92, 4.31], "Ti105": [6.11, 2.94, 8.19], "Ti106": [3.55, 4.41, 2.94], "Ti107": [5.35, 7.99, 10.91], "N108": [1.73, 1.91, 5.9]}}, "gap_in_hse06_ev": 4.22, "gap_in_r2scan_ev": 2.98, "levels": [{"charges": "+1/0", "above_valence_edge_in_hse06_ev": 2.48, "below_conduction_edge_in_hse06_ev": 1.74, "above_valence_edge_in_r2scan_ev": 1.49}, {"charges": "0/−1", "above_valence_edge_in_hse06_ev": 1.85, "below_conduction_edge_in_hse06_ev": 2.37, "above_valence_edge_in_r2scan_ev": 1.14}, {"charges": "+1/−1", "above_valence_edge_in_hse06_ev": 2.16, "below_conduction_edge_in_hse06_ev": 2.05, "above_valence_edge_in_r2scan_ev": 1.32}], "vertical_levels": [{"from_charge": "0", "to_charge": "+1", "above_valence_edge_in_hse06_ev": 0.26, "below_conduction_edge_in_hse06_ev": 3.95}, {"from_charge": "0", "to_charge": "−1", "above_valence_edge_in_hse06_ev": 3.07, "below_conduction_edge_in_hse06_ev": 1.15}, {"from_charge": "−1", "to_charge": "0", "above_valence_edge_in_hse06_ev": 0.7, "below_conduction_edge_in_hse06_ev": 3.52}], "u_by_charge_in_hse06_ev": {"0": -0.63}, "states_in_hse06": [{"charge": "+1", "unpaired_electrons": 0, "carriers": "on or beside the defect", "lowest_of_the_charges_tried_at_fermi_levels": "below 2.16 eV", "formation_energy_in_hse06_ev": 2.63, "formation_energy_in_r2scan_ev": 3.54, "correction_included_in_hse06_ev": 0.06, "bonds_of_the_added_N": "O at 1.45, Ti at 1.92, Ti at 2.04, Ti at 2.21 Å", "new_bonds_between_anions": ["O70–N108 at 1.45 Å"], "other_minima": [{"uncorrected_energy_over_this_in_hse06_ev": 1.02, "unpaired_electrons": 2}], "unpaired_electrons_tried_in_either_method": [0, 2], "starts": {"HSE06": 2, "r²SCAN": 13}, "largest_force_ev_per_angstrom": 0.031, "relaxed_positions_of_atoms_that_moved_over_0.15_angstrom": {"O1": [3.23, 9.09, 5.43], "O3": [0.72, 2.01, 7.94], "O6": [6.02, 10.4, 5.45], "O10": [9.79, 1.43, 10.4], "O16": [0.68, 0.65, 3.69], "O18": [6.49, 1.83, 6.93], "O27": [8.2, 9.05, 6.32], "O28": [0.82, 10.01, 6.47], "O30": [3.47, 0.77, 7.73], "O38": [9.09, 7.33, 8.34], "O56": [9.1, 1.32, 7.25], "O65": [6.52, 4.44, 7.1], "O70": [3.36, 1.3, 5.36], "Ti76": [2.18, 1.56, 3.9], "Ti80": [4.3, -0.23, 6.22], "Ti90": [1.47, 8.36, 5.77], "Ti105": [6.26, 3.02, 8.23], "N108": [2.09, 1.86, 5.79]}}, {"charge": "0", "unpaired_electrons": 1, "carriers": "on or beside the defect", "formation_energy_in_hse06_ev": 5.11, "formation_energy_in_r2scan_ev": 5.04, "bonds_of_the_added_N": "Ti at 1.97, Ti at 1.99, Ti at 2.01 Å", "atoms_with_most_spin": [{"atom": "N108", "spin": 0.82}], "unpaired_electrons_tried_in_either_method": [1], "starts": {"HSE06": 2, "r²SCAN": 12}, "largest_force_ev_per_angstrom": 0.025, "relaxed_positions_of_atoms_that_moved_over_0.15_angstrom": {"O16": [0.82, 0.67, 3.59]}}, {"charge": "−1", "unpaired_electrons": 0, "lowest_of_the_charges_tried_at_fermi_levels": "above 2.16 eV", "formation_energy_in_hse06_ev": 6.96, "formation_energy_in_r2scan_ev": 6.18, "correction_included_in_hse06_ev": 0.03, "bonds_of_the_added_N": "Ti at 1.83, Ti at 1.88, Ti at 1.92 Å", "unpaired_electrons_tried_in_either_method": [0, 2], "starts": {"HSE06": 1, "r²SCAN": 9}, "largest_force_ev_per_angstrom": 0.027, "relaxed_positions_of_atoms_that_moved_over_0.15_angstrom": {"O6": [6.21, 10.18, 5.52], "O18": [6.36, 1.73, 6.94], "Ti80": [4.37, -0.01, 6.06]}}]}